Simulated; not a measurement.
{"film": "RuAl", "face": "RuAl(100)", "precursor": "Ru(acac)2(CO)2", "co_reactants": ["AlCl3", "H2"], "abbreviations": {"Hacac": "acetylacetone (enol), C5H8O2", "acac": "acetylacetonate, C5H7O2"}, "about": "A calculated cycle of thermal atomic layer deposition (ALD), in growth on one face of the film itself, so it says nothing of nucleation on another material. Its values are calculated, and use a measurement only where they say so. The precursor and the process may never have been tried, and volatility wasn't calculated. * marks an adsorbed species, (g) a gas and (s) a solid. Formulas show which atoms are joined, and no multiple bonds.", "caveat": "In rev-vdW-DF2's tests of this slab with Cl, CO and an adatom, a finer k-mesh than the energies' moved an energy of adsorption by up to 0.02 eV (0.9%), a wider cell (where the site was the same) by 0.02 eV (0.9%), and more held layers by 0.02 eV (1.2%), where the percentages are of those energies' mean size.", "series": ["Thermal ALD on RuAl(100) with AlCl3 and then H2, in which the metal's precursor changes", "Thermal ALD on RuAl(100) from Ru(acac)2(CO)2, in which the co-reactant changes", "Thermal ALD from Ru(acac)2(CO)2 and AlCl3 and then H2, in which the film or its face changes"], "conditions": "Ru(acac)2(CO)2 at 10 Pa for 2 s, then AlCl3 at 100 Pa for 10 s, then H2 at 100 Pa for 10 s, each followed by 5 s in vacuum. Single AlCl3 units are in equilibrium with larger molecules, which are taken to land as such units with no barrier.", "method": {"slab": "The slab was cut from the crystal at rev-vdW-DF2's lattice (a = 2.993 Å), and is 8.8 Å thick, with its lowest 57% of atoms held and Al outermost. In rev-vdW-DF2 it had the lowest surface energy of 8 endings of 5 low-index faces that aren't polar, each in its smallest cell, at chemical potentials midway between those of the film's equilibria with its two neighbouring solids.", "dft": "Plane-wave PAW DFT in our DFT code. Each adsorbed fragment and each step was calculated alone on a slab about 11 to 14 Å wide. Learned potentials proposed poses and paths, and rev-vdW-DF2 gave the structures and the adsorbates' harmonic vibrations. r²SCAN+rVV10, optB88-vdW and RPBE are single points on those. optB88-vdW is close kin to rev-vdW-DF2, so their agreement shows little. RPBE has no dispersion, and can leave a molecule unbound on those structures, which acts as a false barrier to its landing, so its kinetics means little for bulky precursors.", "network": "The steps were listed by rule: the loss of each ligand, the scissions of small fragments, chosen transfers of H and of ligands, and the ways to volatile products. A step outside that list may be faster. A metal complex or silane that any of our cycles doses is taken only in the pose in which it lands, even where a step makes it on the face. Some have a form that is lower by 0.2 to about 2 eV, so such a step can be far too slow. A larger ligand breaks down only by the one or two routes that a rough search with the learned potential PET-MAD found easiest, and takes H in one order. That choice matters: for one Ru precursor, adding other cycles' carbon fragments cut the growth 7 to 600 times, and the precursor's own deposition thousands of times. The co-reactant by itself runs on all this cycle's steps, which depend on the precursor's ligands, so its own deposit, and whether growth counts as self-limited, can differ greatly between cycles on one face.", "rates": "Harmonic transition-state theory, on the adsorbates' own modes less a saddle's lowest, with those under 50 cm⁻¹ raised to that, and ideal gases with their full entropy. There's no tunnelling, and equivalent paths count once. Diffusion and a molecule's landing in its adsorbed state are assumed to have no barrier. An atom joins or leaves a solid, with no barrier, as a bare adatom. On a flat face a lone one usually lies well above the solid, so the last ligand may leave more easily at a real step or island. A metal atom can also do so with one of the face's O, as at a kink, and in a further run with one halogen. Either can give etching, which may or may not be real. Where DFT's layers of a compound film's own elements, or of Al or Zn, gather into islands, atoms also pass straight between those and the solids, which can speed etching as well as growth, though a step's values are a lone adatom's. Other atoms first have to leave theirs.", "simulation": "Our own mean-field rate equations, with 15 sites a nm² and nothing fitted to measurements, ran from the clean face for up to 100 cycles. Residues can go on building up for thousands, so even a growth that isn't marked as still changing may later fall, or stop. By-products never return, one with a metal, Si or B but no C or H leaves no faster than its vapour pressure in that functional allows (where it isn't also a reactant, and the calculated solids and 100 Pa of O2 can make it up; RPBE's is often many powers of ten above the others', and can give false etching), and the face keeps its structure. In a cycle, residues stay on top and block the face, and a solid that their chemical potentials favour is only noted. The precursor was also run by itself, on the steps that all its cycles on this face share, and once more with its metal's carbides, nitrides, oxides and phosphides free to grow and one atomic layer of the film within reach. Any carbon of its own can also become graphite, with no barrier, in a third such run, and in no other. In those three its own O, and its N except on a nitride, are crowded as its other fragments are. No other solid has a surface of its own, so the model can miss the growth of an oxide that ends a real window. The cycles ended sooner only where they repeated exactly, or were very slow to integrate. Any others are marked as still changing if their deposit varied by over 5% plus 0.005 atoms a nm² in the last 30, unless they swing. A swing's mean can depend on the time steps. The metal and each calculated compound of the film's two elements can grow, with no barrier to nucleation or to mixing, though a bare metal atom reaches a compound only through its pure solid, and one atomic layer of the earlier film can react in each cycle, or in the whole of a reactant's run by itself. Many windows rest on that depth. Bare foreign adatoms that are under 1e-20 a site name no solid, unless the face also holds islands of them, or bare carbon chains. A gas whose solids weren't calculated is assumed to have another halide's vapour pressure: RuCl3 takes RuI3's. In rev-vdW-DF2 at 300 °C, 37 pairs of one metal's like chlorides, bromides and iodides, of which at least one was under 100 Pa, differed by a mean 0.8 powers of ten (6% of the free energy of vaporisation), and Mo's and Rh's fluorides by up to 4.", "crowding": "A fragment's binding weakens as in DFT's layers of it, or of one with the same two or more atoms other than H, and steeply beyond the densest, which a small cell can make too sharp for a large ligand. Any other, and NH3, is raised by the layer's spreading pressure times its van der Waals footprint, and if it's volatile by at most its binding. Any attraction in DFT's layers is left out, unless single atoms gather into islands. A gas with a calculated vapour pressure counts as volatile above 1e-4 Pa, a sharp switch that can itself start or stop the growth. Only this cycle's own layers lend their curves, so another cycle on this face may crowd the same fragment differently. A molecule that may lie on top of the layer takes almost no room, so one that evaporates slowly can pile up past a layer. A metal complex's saddle is raised as its reactants are, and any other by the mean of its two sides. There are no hydrogen bonds between unlike species, so NH3 and H2O are hindered too much. In 5678 of our rev-vdW-DF2 calculations of a fragment or a saddle in a layer of another, made after this rule was chosen, the mean rise was 0.52 eV, and 0.80 eV by this rule, whose mean error was 0.50 eV (77% of the rises' mean size). 40% of those layers were of O, CO, Cl or F, and 75% on pure metals. A full layer can jam, since a step's products need their whole size in it, which can give a false lack of growth. Growth can be very sensitive to those sizes: making one residue 7% smaller cut one cycle's a hundredfold, and giving fragments that differ only in H their own sizes, in place of one, moved some onsets by over 200 K, in several functionals alike. The model also assumes that H crowds only H, that bare metal atoms crowd only each other, that a co-reactant's own O, N, halogen, Si, B, Al or Zn species crowd only each other (but for O beside a halide or oxide precursor), and that all the rest crowd each other. In DFT's layers those groups do crowd each other. The assumption stands in for a real layer's defects and for reactions on top of it, so the groups' amounts can add up to more than a real face holds. One further run has a single group. Where a layer was calculated in two cells, and its lone fragment binds more strongly in the wider one than in the narrower, that gain is left out, as is any smaller repulsion."}, "checks_against_measurements": ["This model missed our pass mark against published processes (70% of each outcome right, and temperatures within 50 K, better than guessing their median and 75% in order). So did an earlier version, whose cases guided its changes. It ran at its own doses, on flat faces, and is fitted to no case, but wasn't built blind to any. Growth counted, self-limited or not, at any temperature that the paper tried, unless one foreign solid stayed favoured. The figures are rev-vdW-DF2's. Its new cases are too few for a pass. Of 6 processes that grew the metal, it grew it in 3, but all of those are just old cases with one more dose. In 6 that grew an oxide or a nitride, it grew no metal, but nothing else either. For 7 precursors, its temperatures of decomposition were a mean 219 K from the published ones (42% of the absolute temperature; +162 K with its sign), or 120 K (23%; +40 K) if their carbon can become graphite, against 85 K for guessing their median. Many of the published ones are only upper bounds, and one is disputed. On the old cases, which are no test of the changes, it grew the metal in 19 of the 24 that did (RPBE in 4, and rev-vdW-DF2 in 2 if every adsorbate crowds every other), and wrongly in 3 of the 11 that didn't. It was off by 78 K (16%; +58 K) in 18 lowest reported temperatures of growth, against 47 K for guessing, and by 267 K (50%; +255 K) in 8 of decomposition, or 126 K (24%; +37 K) with graphite, against 86 K. Temperatures outside 50 to 650 °C count as those ends, and without graphite 9 of the 15 precursors didn't decompose below 650 °C. Most of the processes that grew the metal burn the ligands of Ru, Rh or Ir, and none confirms the model's growth from a chloride, or of a silicide or an aluminide.", "Against the tabulated enthalpies of 26 whole reactions of 12 precursors (halides, carbonyls and RuO₄), for each molecule of precursor, the mean absolute error was 1.57 eV (47% of the mean size) in rev-vdW-DF2, 1.59 (47%) in r²SCAN+rVV10, 1.94 (57%) in optB88-vdW and 1.76 (52%) in RPBE. Every one was too far uphill in every method, so the methods' spread doesn't show this error. VASP repeated three of them in all but RPBE, and was a further 0.05 to 0.36 eV uphill (2% to 13% of the error). In rev-vdW-DF2, 93 differences between them of over 0.3 eV (5.1 on average) were 15% off, and 95% had the right sign. So rev-vdW-DF2 missed our pass mark (0.5 eV and 15%). For 3 that burn two precursors' ligands, the mean absolute error was 5.53 eV (8.9% of the mean size) in rev-vdW-DF2, 4.46 (7.1%) in r²SCAN+rVV10, 5.67 (9.1%) in optB88-vdW and 4.88 (7.8%) in RPBE. So rev-vdW-DF2 missed our pass mark (the same).", "Against 15 barriers of small molecules on Ru, Rh, Ir and NiAl, derived from measurements (three are those of functionals that match molecular beams, one of them RPBE), the mean absolute error was 0.41 eV (46% of the mean size) in rev-vdW-DF2, 0.50 (55%) in r²SCAN+rVV10, 0.35 (39%) in optB88-vdW and 0.16 (18%) in RPBE. On average rev-vdW-DF2 put the 7 from the gas 0.56 eV (77%) too low, the 5 splittings on the surface 0.29 eV (31%) too low and the 3 recombinations 0.28 eV (22%) too high. In rev-vdW-DF2, 29 differences between them of over 0.2 eV (0.87 on average) were 58% off, and 86% had the right sign. So rev-vdW-DF2 missed our pass mark (0.2 eV and 25%, with differences under 50% off and 85% right in sign). RPBE met it. Trends between faces are barely tested. No measured case had a halogen, a precursor or a large ligand, or was on Mo or a silicide.", "Against 9 binding energies of H, O and small molecules on Ru, Rh and Ir, derived from measurements, the mean absolute error was 0.33 eV (29% of the mean size) in rev-vdW-DF2, 0.49 (43%) in r²SCAN+rVV10, 0.33 (29%) in optB88-vdW and 0.29 (25%) in RPBE. In rev-vdW-DF2, all of them were too strong. RPBE's error is mostly that of NH₃ and two alkanes, which it binds too weakly or not at all. In rev-vdW-DF2, 7 differences between them of over 0.2 eV (0.61 on average) were 25% off, and 100% had the right sign. So rev-vdW-DF2 missed our pass mark (0.2 eV and 25%, with differences under 50% off and 85% right in sign). Trends between faces are barely tested. No measured case had a halogen, a precursor or a large ligand, or was on Mo or a compound."], "this_network": {"fragments": 91, "steps": {"with a saddle": 123, "with no saddle on their lowest proposed path": 6, "with an estimated top": 3, "dropped, since a fragment of theirs falls apart by itself": 1}, "layers": 15}, "how_steps_are_given": "Each functional's list is the reaction energy and the barrier (electronic, in eV), and log10 of the rate constant per second at 200, 300 and 400 °C. All are for the bare face, and count from reactants that lie apart, so crowding changes them. A rate is the constant times each reactant's coverage, and a landing's is for one site at its dose's pressure. The bonds and the prefactor are rev-vdW-DF2's, and the prefactor goes with the electronic barrier at 300 °C. The lists of fastest steps rank only scissions, chosen transfers and desorption, and not additions or most other reverse steps, which may be faster.", "cycle": {"simulation": "rev-vdW-DF2's at 450 °C", "outcome": "self-limited growth, with solid Al2O3 favoured", "its last cycle's balance for each Ru atom, to two figures, without traces but with side reactions, which an endless supply of gas can make huge": "Ru(acac)2(CO)2(g) + 3.1 AlCl3(g) + 5.9 H2(g) → 0.87 RuAl(s) + 0.13 Ru(s) + 2.3 AlCl(g) + 0.69 CH3CCC(CH3)O(g) + 0.052 CH2CCHCCH(g) + 0.76 CH3CHO(g) + 1.2 CH3CCH(g) + 0.46 C2H2(g) + 2 CO(g) + 7.2 HCl(g) + 2.5 H2O(g)", "route": "One closed route along that cycle's net flows, for one unit of RuAl. Others run beside it, so its net reaction needn't be the balance.", "net": {"reaction": "Ru(acac)2(CO)2(g) + AlCl3(g) + 7/2 H2(g) → RuAl(s) + CH3CCC(CH3)O(g) + CH3CHO(g) + CH3CCH(g) + 2 CO(g) + 3 HCl(g) + 2 H2O(g)", "electronic energy, and free energy at 200, 300 and 400 °C with each gas at 1 bar, in eV": {"rev-vdW-DF2": [7.68, 3.69, 2.88, 2.07], "r²SCAN+rVV10": [8.15, 4.16, 3.34, 2.53], "optB88-vdW": [8.06, 4.07, 3.25, 2.45], "RPBE": [6.16, 2.17, 1.35, 0.54]}, "agreement": "The functionals agree on the sign at 300 °C, where they differ by up to 1.99 eV, or 74% of its mean size.", "by_other_methods": {"about": "Enthalpy at 298 K, partly from measurement. The gases and the solid's free atoms are in each method, in Gaussians, with rev-vdW-DF2's vibrations. The atoms condense by their elements' measured enthalpies of sublimation (CRC Handbook, 2000), and a compound forms from its elements in rev-vdW-DF2. It has no spin–orbit coupling, whose lowering of a heavy atom would put deposition further downhill. No rate or simulation uses it. Against the tabulated enthalpies of 12 reductions of gaseous halides and oxides by H₂, the mean absolute error was 0.46 eV (20% of the mean size) in ωB97M-V, 0.55 (23%) in ωB97M(2) and 0.35 (15%) in CCSD(T). So ωB97M-V missed our pass mark (0.5 eV and 15%). On the 26 reactions by which the slabs' methods were checked, the mean absolute error was 0.72 eV (21% of the mean size) in ωB97M-V, 0.85 (25%) in ωB97M(2) and 0.32 (9.4%) in CCSD(T). On the 3 that burn ligands, the mean absolute error was 1.68 eV (2.7% of the mean size) in ωB97M-V, 1.68 (2.7%) in ωB97M(2) and 0.32 (2.1%) in CCSD(T) (on the 1 that gave a value). No scored case had Rh or Ir.", "enthalpy_at_25_°C_eV": {"CCSD(T)": 6.36, "ωB97M-V": 6.24, "ωB97M(2)": 6.83}}}, "doses": [{"dose": "Ru(acac)2(CO)2", "sum": "Ru(acac)2(CO)2(g) → Ru(CO)2* + CH3CCC(CH3)O(g) + CH3CHO(g) + CH3CCH(g) + 2 O*", "steps": [{"step": "Ru(acac)2(CO)2(g) → Ru(acac)2(CO)2*", "rev-vdW-DF2": [-4.51, 0.0, 3.6, 3.6, 3.6], "r²SCAN+rVV10": [-4.46, 0.0, 3.6, 3.6, 3.6], "optB88-vdW": [-4.86, 0.0, 3.6, 3.6, 3.6], "RPBE": [-2.2, 0.0, 3.6, 3.6, 3.6]}, {"step": "Ru(acac)2(CO)2* → Ru(acac)(CO)2* + acac*", "note": "In DFT further bonds parted beyond its top.", "rev-vdW-DF2": [-1.61, 0.81, 4.2, 5.6, 6.7], "r²SCAN+rVV10": [-1.42, 0.92, 3.0, 4.7, 5.9], "optB88-vdW": [-1.5, 0.78, 4.5, 5.9, 6.9], "RPBE": [-1.65, 0.81, 4.1, 5.6, 6.7], "bonds_at_the_saddle": "Ru–C 3.40 Å", "log10_prefactor": 12.8}, {"step": "Ru(acac)(CO)2* → Ru(CO)2* + acac*", "rev-vdW-DF2": [-0.17, 0.27, 10.9, 11.5, 11.8], "r²SCAN+rVV10": [0.15, 0.44, 9.2, 10.0, 10.5], "optB88-vdW": [-0.24, 0.24, 11.3, 11.7, 12.1], "RPBE": [-0.36, 0.02, 13.0, 13.1, 13.1], "bonds_at_the_saddle": "Ru–O 3.37 Å", "log10_prefactor": 13.8}, {"step": "acac* → CH3C(O)CC(CH3)O* + H*", "rev-vdW-DF2": [-0.01, 0.95, 5.5, 7.1, 8.2], "r²SCAN+rVV10": [0.02, 0.82, 6.9, 8.2, 9.2], "optB88-vdW": [-0.07, 1.06, 4.3, 6.1, 7.4], "RPBE": [-0.3, 0.83, 6.8, 8.2, 9.1], "bonds_at_the_saddle": "C–H 1.41 Å", "log10_prefactor": 15.4}, {"step": "acac* → CH3C(CH)O* + CH3CO*", "rev-vdW-DF2": [0.44, 0.46, 8.3, 9.1, 9.7], "r²SCAN+rVV10": [0.48, 0.48, 8.4, 9.2, 9.8], "optB88-vdW": [0.36, 0.41, 8.8, 9.6, 10.1], "RPBE": [0.0, 0.36, 9.4, 10.0, 10.5], "bonds_at_the_saddle": "C–C 2.15 Å", "log10_prefactor": 13.2}, {"step": "CH3C(O)CC(CH3)O* → CH3CCC(CH3)O* + O*", "rev-vdW-DF2": [0.4, 1.08, 1.5, 3.4, 4.8], "r²SCAN+rVV10": [0.63, 1.21, 0.1, 2.3, 3.8], "optB88-vdW": [0.28, 1.02, 2.2, 4.0, 5.2], "RPBE": [0.49, 1.41, -2.0, 0.5, 2.3], "bonds_at_the_saddle": "C–O 1.98 Å", "log10_prefactor": 13.0}, {"step": "CH3CCC(CH3)O* → CH3CCC(CH3)O(g)", "rev-vdW-DF2": [2.94, 2.94, -11.6, -6.2, -2.5], "r²SCAN+rVV10": [2.92, 2.92, -11.3, -6.0, -2.3], "optB88-vdW": [3.07, 3.07, -12.9, -7.3, -3.4], "RPBE": [1.91, 1.91, -0.6, 2.9, 5.2], "log10_prefactor": 19.6}, {"step": "CH3C(CH)O* → CH3C(C)O* + H*", "rev-vdW-DF2": [0.32, 1.39, -0.9, 1.4, 3.1], "r²SCAN+rVV10": [0.38, 1.5, -2.0, 0.5, 2.3], "optB88-vdW": [0.37, 1.49, -2.0, 0.6, 2.3], "RPBE": [0.5, 1.71, -4.2, -1.3, 0.7], "bonds_at_the_saddle": "C–H 1.64 Å", "log10_prefactor": 13.7}, {"step": "CH3C(C)O* → CH3CC* + O*", "rev-vdW-DF2": [0.34, 1.47, -2.1, 0.6, 2.4], "r²SCAN+rVV10": [0.55, 1.63, -3.9, -0.9, 1.2], "optB88-vdW": [0.21, 1.32, -0.5, 1.9, 3.5], "RPBE": [0.31, 1.5, -2.5, 0.3, 2.2], "bonds_at_the_saddle": "C–O 1.80 Å", "log10_prefactor": 13.5}, {"step": "CH3CO* + H* → CH3CHO*", "rev-vdW-DF2": [-0.38, 0.31, 8.9, 9.5, 9.9], "r²SCAN+rVV10": [-0.44, 0.28, 9.2, 9.7, 10.1], "optB88-vdW": [-0.36, 0.34, 8.6, 9.2, 9.6], "RPBE": [-0.26, 0.41, 7.8, 8.6, 9.1], "bonds_at_the_saddle": "C–H 1.79 Å", "log10_prefactor": 12.2}, {"step": "CH3CHO* → CH3CHO(g)", "rev-vdW-DF2": [1.68, 1.68, 0.3, 3.3, 5.4], "r²SCAN+rVV10": [1.59, 1.59, 1.2, 4.0, 6.0], "optB88-vdW": [1.81, 1.81, -1.1, 2.1, 4.3], "RPBE": [1.03, 1.03, 7.2, 8.9, 10.2], "log10_prefactor": 18.0}, {"step": "CH3CC* + H* → CH3CCH*", "rev-vdW-DF2": [-0.41, 0.5, 7.8, 8.7, 9.4], "r²SCAN+rVV10": [-0.44, 0.33, 9.6, 10.2, 10.6], "optB88-vdW": [-0.46, 0.6, 6.8, 7.9, 8.6], "RPBE": [-0.54, 0.61, 6.6, 7.7, 8.5], "bonds_at_the_saddle": "C–H 1.78 Å", "log10_prefactor": 13.1}, {"step": "CH3CCH* → CH3CCH(g)", "rev-vdW-DF2": [1.65, 1.65, -0.1, 2.8, 4.9], "r²SCAN+rVV10": [1.53, 1.53, 1.2, 3.9, 5.8], "optB88-vdW": [1.75, 1.75, -1.2, 1.9, 4.1], "RPBE": [1.16, 1.16, 5.1, 7.1, 8.5], "log10_prefactor": 17.3}]}, {"dose": "AlCl3", "sum": "AlCl3(g) + Ru(CO)2* → RuAl(s) + 2 CO(g) + 3 Cl*", "steps": [{"step": "AlCl3(g) → AlCl3*", "rev-vdW-DF2": [-2.54, 0.0, 4.0, 4.7, 4.8], "r²SCAN+rVV10": [-2.66, 0.0, 3.1, 4.2, 4.7], "optB88-vdW": [-2.57, 0.0, 3.8, 4.7, 4.8], "RPBE": [-1.67, 0.0, 4.8, 4.8, 4.8]}, {"step": "AlCl3* → AlCl2* + Cl*", "note": "Its lowest proposed path had no saddle. Any further barrier is the height of a pose on that path over the lowest one.", "rev-vdW-DF2": [0.51, 0.57, 7.9, 9.0, 9.8], "r²SCAN+rVV10": [0.65, 0.69, 6.6, 8.0, 8.9], "optB88-vdW": [0.47, 0.54, 8.1, 9.2, 10.0], "RPBE": [0.34, 0.51, 8.5, 9.5, 10.2], "log10_prefactor": 14.0}, {"step": "Ru(CO)2* → Ru(CO)* + CO*", "rev-vdW-DF2": [1.45, 2.0, -8.7, -5.1, -2.5], "r²SCAN+rVV10": [1.65, 2.22, -11.1, -7.0, -4.2], "optB88-vdW": [1.36, 1.98, -8.6, -5.0, -2.4], "RPBE": [1.35, 2.21, -11.0, -7.0, -4.1], "bonds_at_the_saddle": "Ru–C 3.40 Å", "log10_prefactor": 12.5}, {"step": "AlCl2* → AlCl* + Cl*", "rev-vdW-DF2": [0.1, 0.34, 9.3, 9.9, 10.3], "r²SCAN+rVV10": [0.47, 0.72, 5.2, 6.6, 7.5], "optB88-vdW": [0.07, 0.32, 9.5, 10.1, 10.5], "RPBE": [0.06, 0.41, 8.5, 9.2, 9.8], "bonds_at_the_saddle": "Al–Cl 3.56 Å", "log10_prefactor": 12.9}, {"step": "Ru(CO)* → Ru* + CO*", "rev-vdW-DF2": [1.42, 1.91, -8.1, -4.6, -2.2], "r²SCAN+rVV10": [1.49, 1.99, -9.0, -5.4, -2.8], "optB88-vdW": [1.35, 1.91, -8.1, -4.6, -2.2], "RPBE": [1.37, 2.17, -10.9, -7.0, -4.2], "bonds_at_the_saddle": "Ru–C 3.42 Å", "log10_prefactor": 12.2}, {"step": "AlCl* → Al* + Cl*", "rev-vdW-DF2": [-0.1, 0.23, 10.2, 10.6, 10.9], "r²SCAN+rVV10": [-0.08, 0.33, 9.1, 9.7, 10.1], "optB88-vdW": [-0.11, 0.18, 10.7, 11.0, 11.2], "RPBE": [-0.24, 0.22, 10.2, 10.6, 10.9], "bonds_at_the_saddle": "Al–Cl 3.65 Å", "log10_prefactor": 12.6}, {"step": "CO* → CO(g)", "times": "2", "rev-vdW-DF2": [0.86, 0.86, 6.8, 8.2, 9.2], "r²SCAN+rVV10": [0.86, 0.86, 6.7, 8.2, 9.1], "optB88-vdW": [0.88, 0.88, 6.6, 8.0, 9.0], "RPBE": [0.59, 0.59, 9.6, 10.5, 11.1], "log10_prefactor": 15.7}, {"step": "Ru* → Ru(s)", "reaction_energy_eV": {"rev-vdW-DF2": -1.54, "r²SCAN+rVV10": -1.83, "optB88-vdW": -1.37, "RPBE": -1.11}}, {"step": "Ru(s) + Al* → RuAl(s)", "reaction_energy_eV": {"rev-vdW-DF2": -2.03, "r²SCAN+rVV10": -2.45, "optB88-vdW": -1.98, "RPBE": -2.0}}]}, {"dose": "H2", "sum": "7/2 H2(g) + 3 Cl* + 2 O* → 3 HCl(g) + 2 H2O(g)", "steps": [{"step": "H2(g) → H2*", "times": "7/2", "rev-vdW-DF2": [-0.05, 0.0, 5.8, 5.7, 5.7], "r²SCAN+rVV10": [-0.04, 0.0, 5.8, 5.7, 5.7], "optB88-vdW": [-0.06, 0.0, 5.8, 5.7, 5.7], "RPBE": [0.01, 0.01, 5.8, 5.7, 5.7]}, {"step": "H2* → 2 H*", "times": "7/2", "rev-vdW-DF2": [-0.34, 0.86, 1.5, 2.9, 3.9], "r²SCAN+rVV10": [-0.15, 0.84, 1.6, 3.0, 4.0], "optB88-vdW": [-0.44, 0.91, 0.9, 2.4, 3.4], "RPBE": [-0.33, 0.98, 0.2, 1.8, 3.0], "bonds_at_the_saddle": "H–H 1.11 Å", "log10_prefactor": 10.4}, {"step": "Cl* + H* → HCl*", "times": "3", "note": "Its lowest proposed path had no saddle. Any further barrier is the height of a pose on that path over the lowest one.", "rev-vdW-DF2": [1.83, 1.98, -6.9, -3.0, -0.3], "r²SCAN+rVV10": [1.73, 1.88, -5.8, -2.2, 0.4], "optB88-vdW": [1.97, 2.11, -8.3, -4.2, -1.3], "RPBE": [1.82, 1.9, -6.0, -2.3, 0.3], "log10_prefactor": 14.4}, {"step": "HCl* → HCl(g)", "times": "3", "rev-vdW-DF2": [0.3, 0.3, 11.2, 11.7, 12.0], "r²SCAN+rVV10": [0.3, 0.3, 11.2, 11.6, 12.0], "optB88-vdW": [0.31, 0.31, 11.1, 11.5, 11.9], "RPBE": [0.05, 0.05, 13.0, 13.1, 13.1], "log10_prefactor": 14.3}, {"step": "H* + O* → OH*", "times": "4", "rev-vdW-DF2": [-0.07, 0.89, 3.7, 5.3, 6.4], "r²SCAN+rVV10": [-0.29, 0.73, 5.3, 6.6, 7.5], "optB88-vdW": [0.07, 1.06, 1.8, 3.7, 5.1], "RPBE": [-0.08, 0.95, 2.9, 4.7, 5.9], "bonds_at_the_saddle": "O–H 1.38 Å", "log10_prefactor": 13.0}, {"step": "2 OH* → H2O* + O*", "times": "2", "note": "Its lowest proposed path had no saddle. Any further barrier is the height of a pose on that path over the lowest one.", "rev-vdW-DF2": [1.03, 1.03, 2.8, 4.8, 6.2], "r²SCAN+rVV10": [1.04, 1.04, 2.7, 4.7, 6.2], "optB88-vdW": [1.05, 1.05, 2.6, 4.7, 6.1], "RPBE": [1.01, 1.02, 2.9, 4.9, 6.2], "log10_prefactor": 13.9}, {"step": "H2O* → H2O(g)", "times": "2", "rev-vdW-DF2": [0.6, 0.6, 9.6, 10.5, 11.1], "r²SCAN+rVV10": [0.69, 0.69, 8.6, 9.7, 10.4], "optB88-vdW": [0.6, 0.6, 9.6, 10.5, 11.1], "RPBE": [0.29, 0.29, 12.9, 13.1, 13.1], "log10_prefactor": 15.8}]}]}, "competing_reactions": {"fastest_steps_of_each_reactant_and_ligand": {"Ru(acac)2(CO)2*": [{"step": "Ru(acac)2(CO)2* → Ru(acac)(CO)2* + acac*", "values": "as above"}, {"step": "Ru(acac)2(CO)2* → Ru(acac)2(CO)* + CO*", "rev-vdW-DF2": [-0.55, 0.93, 3.3, 5.0, 6.2], "r²SCAN+rVV10": [-0.54, 0.96, 3.0, 4.7, 6.0], "optB88-vdW": [-0.55, 0.9, 3.6, 5.2, 6.4], "RPBE": [-0.57, 1.18, 0.6, 2.8, 4.3], "bonds_at_the_saddle": "Ru–C 2.87 Å", "log10_prefactor": 13.1}, {"step": "Ru(acac)2(CO)2* → Ru(CH3C(O)CC(CH3)O)(acac)(CO)2* + H*", "rev-vdW-DF2": [-0.32, 1.28, -0.2, 1.9, 3.4], "r²SCAN+rVV10": [-0.21, 1.38, -1.2, 1.1, 2.7], "optB88-vdW": [-0.29, 1.5, -2.5, 0.0, 1.8], "RPBE": [-0.55, 1.65, -4.1, -1.3, 0.7], "bonds_at_the_saddle": "C–H 1.55 Å", "log10_prefactor": 13.2}, {"step": "Ru(acac)2(CO)2* → Ru(acac)2(CO)2(g)", "rev-vdW-DF2": [4.51, 4.51, -27.6, -19.2, -13.3], "r²SCAN+rVV10": [4.46, 4.46, -27.0, -18.7, -12.9], "optB88-vdW": [4.86, 4.86, -31.3, -22.3, -15.9], "RPBE": [2.2, 2.2, -3.0, 1.1, 4.0], "log10_prefactor": 20.5}], "AlCl3*": [{"step": "AlCl3* → AlCl2* + Cl*", "values": "as above"}, {"step": "AlCl3* → AlCl3(g)", "rev-vdW-DF2": [2.54, 2.54, -9.3, -4.8, -1.6], "r²SCAN+rVV10": [2.66, 2.66, -10.5, -5.8, -2.5], "optB88-vdW": [2.57, 2.57, -9.6, -5.0, -1.9], "RPBE": [1.67, 1.67, 0.0, 2.9, 4.9], "log10_prefactor": 17.6}], "H2*": [{"step": "H2* → H2(g)", "rev-vdW-DF2": [0.05, 0.05, 11.7, 11.7, 11.6], "r²SCAN+rVV10": [0.04, 0.04, 11.8, 11.7, 11.6], "optB88-vdW": [0.06, 0.06, 11.6, 11.6, 11.5], "RPBE": [-0.01, 0.0, 12.3, 12.1, 12.0], "log10_prefactor": 12.1}, {"step": "H2* → 2 H*", "values": "as above"}], "acac*": [{"step": "acac* → CH3C(CH)O* + CH3CO*", "values": "as above"}, {"step": "acac* → CH3CCHC(CH3)O* + O*", "rev-vdW-DF2": [-0.13, 0.65, 6.7, 7.9, 8.7], "r²SCAN+rVV10": [0.04, 0.67, 6.5, 7.7, 8.6], "optB88-vdW": [-0.24, 0.58, 7.5, 8.5, 9.3], "RPBE": [-0.19, 0.64, 6.8, 8.0, 8.8], "bonds_at_the_saddle": "C–O 1.93 Å", "log10_prefactor": 13.7}, {"step": "acac* → CH3C(O)CC(CH3)O* + H*", "values": "as above"}], "CO*": [{"step": "CO* → CO(g)", "values": "as above"}, {"step": "CO* → C* + O*", "rev-vdW-DF2": [-0.47, 0.68, 4.5, 5.7, 6.5], "r²SCAN+rVV10": [-0.29, 0.87, 2.5, 4.0, 5.1], "optB88-vdW": [-0.59, 0.61, 5.3, 6.3, 7.0], "RPBE": [-0.27, 1.0, 1.1, 2.9, 4.1], "bonds_at_the_saddle": "C–O 2.13 Å", "log10_prefactor": 11.7}]}, "the_precursor_alone": {"about": "One dose and purge of the precursor on the clean face at 400 °C, in rev-vdW-DF2's simulation.", "gases_given_off_less_taken_up_per_nm2": {"Ru(acac)2(CO)2(g)": -2.7, "CH3CHCHC(CH3)O(g)": 1.8, "CH3CCH(g)": 1.8, "CH3CHO(g)": 1.1, "CH3CCC(CH3)O(g)": 1.1, "CH2CCHCCH(g)": 0.7, "CO(g)": 0.69}, "left_on_each_nm2": {"O*": 6.8, "Ru(CO)2*": 2.0, "Ru(CO)*": 0.65, "C2*": 0.15}, "one_of_its_routes": "Ru(acac)2(CO)2(g) → Ru(CO)2* + CH3CHCHC(CH3)O(g) + CH3CCC(CH3)O(g) + 2 O*", "steps": [{"step": "Ru(acac)2(CO)2(g) → Ru(acac)2(CO)2*", "values": "as above"}, {"step": "Ru(acac)2(CO)2* → Ru(acac)(CO)2* + acac*", "values": "as above"}, {"step": "Ru(acac)(CO)2* → Ru(CO)2* + acac*", "values": "as above"}, {"step": "acac* → CH3C(O)CC(CH3)O* + H*", "values": "as above"}, {"step": "acac* → CH3CCHC(CH3)O* + O*", "values": "as above"}, {"step": "CH3C(O)CC(CH3)O* → CH3CCC(CH3)O* + O*", "values": "as above"}, {"step": "CH3CCHC(CH3)O* + H* → CH3CHCHC(CH3)O*", "rev-vdW-DF2": [-0.92, 0.45, 8.6, 9.5, 10.1], "r²SCAN+rVV10": [-1.19, 0.26, 10.6, 11.1, 11.5], "optB88-vdW": [-0.85, 0.48, 8.2, 9.2, 9.8], "RPBE": [-0.91, 0.32, 10.0, 10.6, 11.0], "bonds_at_the_saddle": "C–H 1.83 Å", "log10_prefactor": 13.4}, {"step": "CH3CHCHC(CH3)O* → CH3CHCHC(CH3)O(g)", "rev-vdW-DF2": [2.71, 2.71, -9.4, -4.5, -1.0], "r²SCAN+rVV10": [2.69, 2.69, -9.2, -4.3, -0.9], "optB88-vdW": [2.83, 2.83, -10.6, -5.5, -1.9], "RPBE": [1.6, 1.6, 2.4, 5.3, 7.3], "log10_prefactor": 19.4}, {"step": "CH3CCC(CH3)O* → CH3CCC(CH3)O(g)", "values": "as above"}]}, "by_thermodynamics": {"about": "Each reactant's most favourable overall reaction by itself or with the film, whatever its rate, among the calculated solids and this network's gases, by rev-vdW-DF2's free energy at 300 °C.", "Ru(acac)2(CO)2": {"reaction": "4 RuAl(s) + Ru(acac)2(CO)2(g) → 2 Al2O3(s) + 5 Ru(s) + 17/2 C(s) + 7/2 CH4(g)", "electronic energy, and free energy at 200, 300 and 400 °C with each gas at 1 bar, in eV": {"rev-vdW-DF2": [-18.55, -19.09, -19.15, -19.19], "r²SCAN+rVV10": [-19.54, -20.08, -20.14, -20.18], "optB88-vdW": [-19.44, -19.98, -20.04, -20.08], "RPBE": [-13.99, -14.53, -14.59, -14.63]}, "agreement": "The functionals agree on the sign at 300 °C, where they differ by up to 5.55 eV, or 30% of its mean size."}, "AlCl3": {"reaction": "AlCl3(g) → 1/2 [AlCl3]2(g)", "electronic energy, and free energy at 200, 300 and 400 °C with each gas at 1 bar, in eV": {"rev-vdW-DF2": [-0.63, -0.22, -0.14, -0.06], "r²SCAN+rVV10": [-0.72, -0.3, -0.23, -0.15], "optB88-vdW": [-0.65, -0.24, -0.16, -0.08], "RPBE": [-0.46, -0.05, 0.03, 0.11]}, "agreement": "The functionals disagree on the sign at 300 °C, where they differ by up to 0.26 eV, or 186% of its mean size."}, "H2": "none"}, "decomposition_in_the_gas": {"method": "Single points in Gaussian bases in our DFT code, on PBE0-D3(BJ) structures, for the single steps that a search with the learned potential OrbMol-v2 found likeliest. Saddles have transition-state theory's rates, and bonds that break without one a ceiling, from rejoining at every collision. The rates are for 10 Pa of the vapour in 100 Pa of N2, and are forward ones alone, so less is lost where the products rejoin. Surfaces, chains and routes of several steps aren't counted, and can be far faster. Against 5 measured rates of silanes' and aluminium alkyls' eliminations at high pressure, the rates were off by a mean factor of 18.1 in ωB97M-V, 19.8 in PBE0-D3(BJ) and 86.0 in r²SCAN-D4. As free-energy barriers, in ωB97M-V, 8 differences between them of over 0.2 eV (0.68 on average) were 29% off, and 100% had the right sign. So ωB97M-V missed our pass mark (tenfold, with differences under 50% off and 85% right in sign). No transition metal's rate was checked, nor the slowing at low pressure. These rates aren't in the simulation.", "Ru(acac)2(CO)2": {"fastest_at_400_°C": "Ru(acac)2(CO)2 → Ru(acac)2(CO) + CO", "log10 of a ceiling on the calculated channels' forward rate per second at 200, 300 and 400 °C": {"ωB97M-V": [0.8, 3.8, 5.8], "PBE0-D3(BJ)": [-1.2, 2.2, 4.5], "r²SCAN-D4": [-3.8, 0.0, 2.6], "ωB97M(2)": [-1.1, 2.2, 4.6], "CCSD(T)": [-0.4, 2.8, 5.1]}}, "AlCl3": {"fastest_at_400_°C": "AlCl3 → AlCl2 + Cl", "log10 of a ceiling on the calculated channels' forward rate per second at 200, 300 and 400 °C": {"ωB97M-V": [-40.4, -30.4, -24.0], "PBE0-D3(BJ)": [-38.6, -28.8, -22.6], "r²SCAN-D4": [-38.8, -29.1, -22.9], "ωB97M(2)": [-39.3, -29.6, -23.4], "CCSD(T)": [-39.3, -29.6, -23.4]}, "notes_on_the_results": {"doubts": ["The splitting of Al2Cl6 isn't counted as decomposition. In ωB97M-V, 0.134% of the formula units in 10 Pa are single AlCl3 at 100 °C, and 99.8% at 400 °C. The total lacks their reactions with each other, and the oligomers' own channels."]}}, "H2": {"fastest_at_400_°C": "H2 → 2 H", "log10 of a ceiling on the calculated channels' forward rate per second at 200, 300 and 400 °C": {"ωB97M-V": [-39.8, -31.6, -25.8], "PBE0-D3(BJ)": [-38.0, -30.1, -24.5], "r²SCAN-D4": [-39.4, -31.3, -25.6], "ωB97M(2)": [-39.8, -31.6, -25.8], "CCSD(T)": [-40.2, -31.9, -26.1]}}}}, "simulated_growth": {"about": "Simulated every 25 °C. Growth is the metal's atoms a nm² in the last cycle, and counts from 0.15. It's unlimited, as in chemical vapour deposition, if it's over 30 or if a dose of the precursor by itself still deposits over a quarter as much after 200 to 1,900 s of it, on the shared steps, which lack any traps or routes that this cycle's add. That deposit may then still be changing, by tenfold or more. What one reactant deposits otherwise is named at about that share, and etching is a net loss of the metal. Such rates assume an endless supply of gas. Self-limited growth needn't be saturated, since the cycle may clear the residues that stop a reactant by itself. A window is where growth is self-limited, the metal's share of the deposit is within 9 at.% of the film's, the precursor doesn't go on depositing with its residues, and no foreign solid is named. One is named only if it's favoured at the end of every dose (in unlimited growth, of the precursor's), among the elements and the incomplete set of compounds, nearly all binary, that were calculated. The face also has to hold over one atom a nm² of each of its foreign elements, even if only in whole ligands, so a solid may be favoured within a window too. Of several, the one that gains most for each of its atoms is named, though another may be more stable. Wherever growth passed those tests as self-limited, up to five cycles were also run with the precursor's dose 100 times as long, and likewise with that of any co-reactant with Al or Zn. The precursor's part of a deposit is its metal, and that co-reactant's is all the rest. Unless that part was then under 4.5 atoms a nm², or under 7.5 times the usual growth, whole runs followed with the dose 10 and 100 times as long, and one that swings gives its mean. A rise from one length to the next is steep if each usual dose's length adds over 0.15 atoms a nm², and over a quarter of the usual growth. Growth doesn't count as self-limited where that part passes 45 atoms a nm² (80 for the precursor on a metal, with a co-reactant of Si or B, or with one of Al or Zn where the precursor alone deposits under 0.15) with or after a steep rise, even if it then levels off. Where the hundredfold dose gave under 45, but over 13.5 and over 22.5 times the usual growth, a dose 1,000 times as long was run too, which counts only if its own rise is steep. All those runs start from the clean face, which a longer dose can poison sooner, so a rise can be missed. The amounts are given up to 400 °C, and not for the further runs. All four functionals put every checked deposition from a halide, a carbonyl or RuO4 too far uphill, by about half of its enthalpy's mean size, so a lack of growth, or etching, may be false even where they agree.", "doubt": "As the precursor lands, a ligand already lets go of much of its hold on the metal, so its binding includes that, and its first barriers aren't those of the whole molecule. Whether a search finds such a form is partly chance, and can make similar precursors' binding differ by over 2 eV. The precursor's carbon has no sink in the model's main runs, so any that stays shuts the face, and limits the growth by assumption. A lack of deposition by the precursor alone, or a window's upper end, is therefore no sign that it's stable. In the other limit, if its carbon can also become graphite with no barrier, which may be too easy, the precursor alone still stops up to 650 °C in rev-vdW-DF2. Other residues, or fragments that don't reach bare C, can still shut the face, so that is no sign of stability either. Near or below the simulated amounts of O*, DFT's layers rebuild the face or react, so their saturation is unsure, and a real face may go on reacting.", "rev-vdW-DF2": {"outcomes": {"50 to 100 °C": "no growth of RuAl, with solid C favoured", "125 to 425 °C": "no growth of RuAl, with solid Al2O3 favoured", "450 °C": "self-limited growth, with solid Al2O3 favoured", "475 °C": "self-limited growth, off the film's composition, with solid Al2O3 favoured", "500 to 650 °C": "self-limited growth, off the film's composition"}, "°C": [100, 150, 200, 250, 300, 350, 400], "Ru in a cycle": [0, 0, 0, 0, 0, 0.014, 0.061], "Al in a cycle": [0, 0, 0, -0.0088, -0.0077, 0.014, 0.058], "Ru from the precursor alone, with no sink for its carbon": [0, 0, 0, 0, 0, 0, 0.027], "Ru from the precursor alone, if its residues can form solids, and its carbon graphite, with no barrier": [0, 0, 0, 0, 0, 0, 0.027], "still_changing_in_the_last_cycle": "375 to 400 °C", "where_the_film_loses_almost_only_Al,_which_can't_last": "250 to 300 °C", "earlier_cycles_that_did_grow_where_the_last_doesn't,_if_ten_or_more": {"400 °C": 21}, "C left in broken ligands by its first dose": [9.7, 8.9, 4.8, 2.3, 2.1, 1.0, 0.35], "at_400_°C_where_the_cycles_give_no_growth": {"left_on_each_nm2": {"O*": 18, "Cl*": 5.8, "Ru(CO)2*": 0.41, "Ru(CO)*": 0.26}}}, "r²SCAN+rVV10": {"outcomes": {"50 to 225 °C": "no growth of RuAl, with solid C favoured", "250 to 425 °C": "no growth of RuAl, with solid Al2O3 favoured", "450 to 550 °C": "self-limited growth, with solid Al2O3 favoured", "575 to 650 °C": "self-limited growth, off the film's composition, with solid Al2O3 favoured"}, "°C": [100, 150, 200, 250, 300, 350, 400], "Ru in a cycle": [0, 0, 0, 0, 0, 0, 0.022], "Al in a cycle": [0, 0, 0, 0, 0, 0.0078, 0.041], "Ru from the precursor alone, with no sink for its carbon": [0, 0, 0, 0, 0, 0, 0.014], "Ru from the precursor alone, if its residues can form solids, and its carbon graphite, with no barrier": [0, 0, 0, 0, 0, 0, 0.014], "still_changing_in_the_last_cycle": "400 °C", "C left in broken ligands by its first dose": [9.0, 7.3, 6.1, 5.8, 1.3, 0.51, 0.15], "at_400_°C_where_the_cycles_give_no_growth": {"left_on_each_nm2": {"O*": 4.7, "Cl*": 3.8, "Ru(CO)2*": 2.6, "Ru(CO)*": 0.4}, "most_limiting_step": "Ru(CO)2* → Ru(CO)* + CO*, in the dose and purge of AlCl3. Its barrier on the bare face is 2.22 eV. Made ten times faster both ways, it raises the growth a few cycles later from 0.022 to 0.044, the most of 42 tried that pile up no residue. Over the last 20 of 200 more cycles the mean growth is 0.073 with that haste, and 0.016 without."}}, "optB88-vdW": {"outcomes": {"50 to 125 °C": "no growth of RuAl, with solid C favoured", "150 to 425 °C": "no growth of RuAl, with solid Al2O3 favoured", "450 to 600 °C": "no growth of RuAl", "625 to 650 °C": "self-limited growth, off the film's composition"}, "°C": [100, 150, 200, 250, 300, 350, 400], "Ru in a cycle": [0, 0, 0, 0, 0, 0.015, 0.0058], "Al in a cycle": [0, 0, 0, -0.0065, 0, 0.0058, 0.0061], "Ru from the precursor alone, with no sink for its carbon": [0, 0, 0, 0, 0, 0, 0.027], "Ru from the precursor alone, if its residues can form solids, and its carbon graphite, with no barrier": [0, 0, 0, 0, 0, 0, 0.027], "still_changing_in_the_last_cycle": "275 and 375 to 400 °C", "where_the_film_loses_almost_only_Al,_which_can't_last": "250 and 425 °C", "earlier_cycles_that_did_grow_where_the_last_doesn't,_if_ten_or_more": {"400 °C": 18}, "C left in broken ligands by its first dose": [9.6, 9.4, 7.5, 2.1, 0.04, 0.012, 0], "at_400_°C_where_the_cycles_give_no_growth": {"left_on_each_nm2": {"O*": 22, "Cl*": 6.2}, "most_limiting_step": "None was found within a few cycles, but making 2 OH* → H2O* + O* ten times faster both ways helps later. Over the last 20 of 200 more cycles the mean growth is 0.0033 with that haste, and 0.00022 without. No other step was followed so long."}}, "RPBE": {"outcomes": {"50 to 150 °C": "no growth of RuAl, with solid C favoured", "175 to 425 °C": "no growth of RuAl, with solid Al2O3 favoured", "450 to 600 °C": "no growth of RuAl", "625 to 650 °C": "self-limited growth, off the film's composition"}, "°C": [100, 150, 200, 250, 300, 350, 400], "Ru in a cycle": [0, 0, 0, 0, 0, 0, 0], "Al in a cycle": [0, 0, 0, 0, 0, 0, -0.044], "Ru from the precursor alone, with no sink for its carbon": [0, 0, 0, 0, 0, 0, 0], "Ru from the precursor alone, if its residues can form solids, and its carbon graphite, with no barrier": [0, 0, 0, 0, 0, 0, 0], "still_changing_in_the_last_cycle": "425 to 475 °C", "where_the_film_loses_almost_only_Al,_which_can't_last": "375 to 400 °C", "C left in broken ligands by its first dose": [9.3, 9.2, 9.2, 8.7, 4.7, 0.44, 0.0089], "at_400_°C_where_the_cycles_give_no_growth": {"left_on_each_nm2": {"O*": 5.3, "Cl*": 4.8, "Ru(CO)2*": 1.8, "Ru(CO)*": 0.49}, "most_limiting_step": "Ru(CO)2* → Ru(CO)* + CO*, in the dose and purge of AlCl3. Its barrier on the bare face is 2.21 eV. Made ten times faster both ways, it raises the growth a few cycles later from 0.0013 to 0.002, the most of 29 tried that pile up no residue. Over the last 20 of 200 more cycles the mean growth is 0.0053 with that haste, and 0.0023 without."}}, "rev-vdW-DF2, if every adsorbate crowds every other": {"50 to 100 °C": "no growth of RuAl, with solid C favoured", "125 to 525 °C": "no growth of RuAl, with solid Al2O3 favoured", "550 to 650 °C": "self-limited growth, off the film's composition, with solid Al2O3 favoured"}, "rev-vdW-DF2, if a metal atom can join or leave the film with one halogen, as at a kink": {"50 to 100 °C": "no growth of RuAl, with solid C favoured", "125 to 425 °C": "no growth of RuAl, with solid Al2O3 favoured", "450 °C": "self-limited growth, with solid Al2O3 favoured", "475 °C": "self-limited growth, off the film's composition, with solid Al2O3 favoured", "500 to 650 °C": "self-limited growth, off the film's composition"}}, "one_simulated_cycle": {"about": "Cycle 63 of rev-vdW-DF2's simulation at 450 °C, on each nm². Only the largest amounts are given.", "doses": [{"dose": "Ru(acac)2(CO)2", "gases_given_off_less_taken_up": {"CH3CCH(g)": 0.23, "Ru(acac)2(CO)2(g)": -0.19, "CH3CHO(g)": 0.14, "CO(g)": 0.13, "CH3CCC(CH3)O(g)": 0.13, "C2H2(g)": 0.087, "H2(g)": 0.032}, "left_after_its_purge": {"O*": 21, "Cl*": 4.2, "Ru(CO)2*": 0.17, "Ru(CO)*": 0.11}, "change_in_solids": {"Ru(s)": 0.045}}, {"dose": "AlCl3", "gases_given_off_less_taken_up": {"AlCl3(g)": -0.63, "AlCl(g)": 0.43, "CO(g)": 0.15}, "left_after_its_purge": {"O*": 21, "Cl*": 5.6, "Ru(CO)2*": 0.11, "Ru(CO)*": 0.086}, "change_in_solids": {"RuAl(s)": 0.2, "Ru(s)": -0.12}}, {"dose": "H2", "gases_given_off_less_taken_up": {"HCl(g)": 1.4, "H2(g)": -1.2, "H2O(g)": 0.48, "CO(g)": 0.1, "AlCl3(g)": 0.03}, "left_after_its_purge": {"O*": 20, "Cl*": 4.2, "Ru(CO)2*": 0.07, "Ru(CO)*": 0.062}, "change_in_solids": {"Ru(s)": 0.093, "RuAl(s)": -0.03}}]}, "simulated_window_up_to_400_°C": {"rev-vdW-DF2": "none", "r²SCAN+rVV10": "none", "optB88-vdW": "none", "RPBE": "none", "agreement": "No functional has one.", "rev-vdW-DF2, if every adsorbate crowds every other": "none", "rev-vdW-DF2, if a metal atom can join or leave the film with one halogen, as at a kink": "none"}}